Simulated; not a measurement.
{"material": "amorphous Sb₃₄Ge₃₁Te₃₅", "nominal_atomic_percent": {"Ge": 31.0, "Sb": 34.0, "Te": 35.0}, "how_its_cells_were_made": "A learned potential (a NEP) cooled 6 melts of about 100 atoms (starting temperature 1200 K) at 0.7 K/ps, under 0.3 GPa, and another, PET-MAD, annealed them. VASP, in r²SCAN+rVV10 without spin, then relaxed each glass's atoms and volume at 0 K. The melts were cooled under a load, which was chosen to bring six trial glasses near their measured densities. So fast a quench leaves more disorder than a real glass has, and the composition may really crystallise or unmix.", "cell": "Number 2 of 6. One cell's values scatter about the glass's.", "atoms_in_the_cell": {"Ge": 31, "Sb": 34, "Te": 35}, "structure": {"method": "A learned potential's quench, last relaxed in r²SCAN+rVV10 by our DFT code.", "cubic_cell_side_angstrom": 14.667, "positions_angstrom": {"Ge": [[0.95, 10.71, 11.39], [3.55, 0.1, 10.24], [9.88, 8.82, 9.56], [9.75, 11.3, 1.21], [12.03, 1.95, 4.69], [7.95, 0.49, 8.53], [7.41, 12.04, 6.56], [13.52, 9.27, 11.55], [0.03, 5.59, 1.51], [8.78, 5.01, 10.39], [3.53, 12.47, 9.03], [9.22, 11.74, 5.01], [8.26, 12.33, 2.89], [2.43, 5.5, 2.15], [11.79, 2.44, 2.19], [6.33, 14.25, 6.64], [0.43, 7.22, 6.71], [4.26, 9.18, 6.57], [3.58, 2.01, 1.49], [3.49, 5.18, 9.12], [4.12, 13.25, 6.76], [7.33, 5.0, 8.42], [10.44, 0.99, 13.56], [12.12, 4.1, 11.8], [8.64, 8.68, 7.36], [5.66, 7.14, 1.85], [14.1, 0.12, 11.0], [2.01, 8.98, 7.72], [6.41, 4.71, 2.24], [0.67, 12.99, 12.38], [6.4, 10.02, 7.54]], "Sb": [[5.56, 3.55, 4.56], [11.9, 3.42, 7.97], [13.76, 7.44, 9.61], [14.06, 2.99, 6.07], [4.9, 6.61, 12.07], [4.74, 6.9, 5.3], [3.75, 5.19, 14.46], [8.59, 6.14, 6.33], [5.21, 2.23, 10.96], [6.42, 8.21, 14.05], [6.14, 0.7, 4.14], [1.21, 11.69, 3.93], [2.87, 9.16, 12.7], [1.08, 11.31, 8.75], [7.23, 8.65, 3.51], [3.33, 7.85, 2.98], [14.42, 0.23, 7.12], [4.29, 14.24, 2.24], [8.65, 12.27, 13.58], [11.02, 6.6, 10.44], [3.95, 11.29, 4.9], [8.71, 0.29, 2.64], [1.67, 14.5, 3.47], [1.39, 1.56, 14.62], [2.82, 3.35, 3.71], [10.32, 9.35, 5.24], [11.42, 6.16, 6.92], [5.63, 3.08, 0.21], [12.95, 7.44, 2.62], [1.98, 11.57, 1.13], [10.95, 13.14, 6.52], [10.13, 7.46, 13.05], [5.85, 11.08, 2.63], [1.87, 3.83, 12.83]], "Te": [[2.69, 0.65, 5.99], [10.51, 4.28, 0.74], [7.15, 4.81, 12.41], [1.28, 8.94, 0.41], [5.7, 2.88, 8.2], [12.15, 5.34, 4.33], [0.23, 8.46, 4.36], [14.1, 4.49, 9.9], [5.01, 10.67, 13.83], [8.94, 4.97, 2.93], [14.62, 5.76, 13.55], [12.56, 10.79, 6.25], [6.99, 0.09, 11.05], [14.24, 12.65, 0.09], [2.55, 5.46, 6.5], [1.29, 1.39, 9.6], [10.02, 2.74, 10.67], [12.33, 8.99, 13.85], [9.85, 2.01, 6.12], [13.14, 1.76, 12.82], [5.45, 10.83, 9.88], [5.63, 6.89, 9.03], [9.11, 8.74, 1.36], [11.98, 10.43, 9.77], [11.96, 11.14, 2.49], [3.05, 14.13, 12.8], [8.43, 9.35, 11.71], [14.38, 3.0, 1.99], [10.94, 13.28, 12.35], [12.27, 14.58, 9.14], [12.97, 14.15, 4.55], [8.92, 12.47, 8.71], [2.19, 7.52, 9.91], [11.54, 0.05, 1.23], [7.62, 0.1, 0.01]]}}, "density": {"method": "The volume that VASP's r²SCAN+rVV10 gave after the learned potential's quench.", "known_error": "It was about 4% under the measured density in 32 chalcogenide glasses and films.", "g_per_cm3": 5.71}, "thermal_conductivity": {"method": "Calculated by the harmonic theory of Allen and Feldman, in r²SCAN+rVV10 without spin, by our plane-wave PAW DFT code. That relaxed the cell's atoms again at its volume, to 0.003 eV/Å, and found its force constants by perturbation theory, at 300 eV and Γ. They were interpolated to 4×4×4 wavevectors. The long-ranged forces of the Born charges are left out in this cell, where the filled and empty levels at that k-point, which may be a defect's, lie within 0.5 eV, and the levels there are smeared by 0.05 eV. A mode's diffusivity sums its couplings to the others by the heat flux, and we gave that sum's delta function a Gaussian's standard deviation of 0.32 meV, which is four spacings of the lower half of the modes. The modes have Bose–Einstein statistics, and the structure is frozen at every temperature. Anharmonicity, the long free paths of sound waves, any electrons' heat and a film's interfaces are left out.", "known_error": "It usually reads low, and it failed its check on changes. For about 35 chalcogenide glasses and films at room temperature, it gave a median of about 0.75 of the measured value, and 0.6 to 1.15 for eight in ten. Most bulk selenides read about 0.7, as did Ge₂Sb₂Te₅, the best-measured film, while one laboratory's films and two Te-rich glasses mostly read high. It followed the changes among bulk Ge–Ga–Se glasses, but among like tellurides it did worse than assuming none. Other temperatures are unchecked, and many such glasses soften or crystallise below 600 K.", "at_300_k_w_per_m_k": 0.154, "along_x_y_and_z_at_300_k_w_per_m_k": [0.159, 0.151, 0.151], "by_temperature_w_per_m_k": {"100 K": 0.144, "150 K": 0.15, "200 K": 0.152, "250 K": 0.153, "300 K": 0.154, "400 K": 0.154, "500 K": 0.155, "600 K": 0.155}}, "run_times": ["r²SCAN+rVV10 relaxation, perturbation theory and Allen–Feldman sums in our DFT code (100 atoms): 1,113 s on 16 vCPUs (AMD EPYC)."]}